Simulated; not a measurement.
{"series": "on α-cristobalite SiO₂(101) with 4.9 single silanols per nm²: first HfL₄ binds at O–H and loses L as HL; and in this step the radical OH replaces the grafted group's L, which leaves as a radical", "what_changes": "the ligand L", "about": "These values are gathered from the members' own records, and the series may have further members that aren't given here. A pair of members is compared in the methods that have both. The methods disagree on it if two put it in opposite orders, each by more than any stated margin, and it's otherwise too close to tell if one is within that margin. Signs are counted likewise. A percentage is null where the mean size is within the margin. Agreement between methods doesn't show that they're right.", "quantities": [{"quantity": "the reaction energy, in eV", "methods_and_checks": ["Plane-wave PAW DFT on slabs in the DFT code, with no zero-point terms. A learned potential proposed the structures, r²SCAN+rVV10 converged them, and any other method is a single point on those. This sort of step hasn't been checked against measurements. Where 17 of our saddles' energies from the gas were set against experiments, mostly for small molecules on silicon and metals, r²SCAN+rVV10 was off by 0.38 eV on average (70% of their mean size), and too low in 16. On the same structures the error was 0.30 eV (55%) in rev-vdW-DF2, 0.28 eV (51%) in RPBE. RPBE has no dispersion term, so can put a state that dispersion binds, as it does a large adsorbed molecule, far too high. The methods' agreement is therefore also counted without it."], "members": [{"member": "Cl", "note": "Its own record lists a doubt.", "r²SCAN+rVV10": -0.44, "HSE06-D3(BJ)": -0.42, "rev-vdW-DF2": -0.6, "RPBE": -0.5}, {"member": "NEtMe", "r²SCAN+rVV10": -1.75, "HSE06-D3(BJ)": -1.65, "rev-vdW-DF2": -1.79, "RPBE": -2.37, "ωB97M-V": -1.61}], "agreement": {"margin": 0.03, "all methods but RPBE": {"on_each_member's_sign": {"agree": 2, "disagree": 0}, "on_each_pair's_order": {"agree": 1, "disagree": 0}}, "all methods": {"on_each_member's_sign": {"agree": 2, "disagree": 0}, "on_each_pair's_order": {"agree": 1, "disagree": 0}}, "HSE06-D3(BJ) against r²SCAN+rVV10": {"on_each_member's_sign": {"agree": 2, "disagree": 0}, "on_each_pair's_order": {"agree": 1, "disagree": 0}, "mean_difference": 0.06, "mean_absolute_difference_as_percent_of_the_mean_size": 5.5, "mean_absolute_difference_in_changes_between_members_as_percent_of_their_mean_size": 6.1}, "rev-vdW-DF2 against r²SCAN+rVV10": {"on_each_member's_sign": {"agree": 2, "disagree": 0}, "on_each_pair's_order": {"agree": 1, "disagree": 0}, "mean_difference": -0.1, "mean_absolute_difference_as_percent_of_the_mean_size": 9.1, "mean_absolute_difference_in_changes_between_members_as_percent_of_their_mean_size": 9.2}, "RPBE against r²SCAN+rVV10": {"on_each_member's_sign": {"agree": 2, "disagree": 0}, "on_each_pair's_order": {"agree": 1, "disagree": 0}, "mean_difference": -0.34, "mean_absolute_difference_as_percent_of_the_mean_size": 31.1, "mean_absolute_difference_in_changes_between_members_as_percent_of_their_mean_size": 42.7}}}]}